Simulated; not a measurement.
{"formula": "SiC", "space_group": "F-43m", "property": "sound speeds, the Debye temperature, and rough estimates of the thermal conductivity", "method": {"name": "Christoffel's equation for sound, starting from the crystal as relaxed in SCAN", "program": "VASP 6.6.1", "run_in": "SCAN", "by_quantity": ["Debye temperature, longitudinal speed of sound, transverse speed of sound: SCAN, from the elastic constants"], "in_general": "The elastic constants, from strained cells in the ground state's own method, give the speeds and the Debye temperature. Cahill's model gives the conductivity of a glass, and Slack's formula a rough one for the crystal, with no scattering calculated and the anharmonicity guessed from Poisson's ratio. In our test on 51 measured crystals, with r²SCAN's elastic constants, Slack's was typically off by a factor of 2.6, either way. The ground state's own program gives the stresses. Our own scripts fit the elastic constants to them, and apply the published formulas."}, "structure": {"cell": {"a": 4.352}, "sites": [["Si", "4a", 0, 0, 0], ["C", "4c", 0.25, 0.25, 0.25]], "relaxed_in": "SCAN", "starting_structure": "a measured one from the Crystallography Open Database"}, "values": {"longitudinal_sound_speed_of_a_polycrystal_in_km/s": 12.42, "shear_sound_speed_of_a_polycrystal_in_km/s": 7.95, "Debye_mean_of_the_sound_speeds_in_km/s": 8.65, "highest_sound_speed_in_any_direction_in_km/s": 13.34, "lowest_sound_speed_in_any_direction_in_km/s": 6.61, "acoustic_impedance_of_a_polycrystal_in_MRayl": 40.1, "Debye_temperature_from_the_elastic_constants_in_K": 1184, "least_lattice_thermal_conductivity_at_300_K_by_Cahill's_model_in_W/(m_K)": 1.72, "lattice_thermal_conductivity_at_300_K_by_Slack's_formula_in_W/(m_K)": 405.4}, "notes_on_the_results": {"notes": ["Sound, from the elastic constants by VASP's SCAN: in a polycrystal 12.42 km/s lengthwise and 7.95 in shear, from a bulk modulus of 226 GPa, a shear modulus of 204 GPa and a density of 3.23 g/cm³. Its acoustic impedance is 40.1 MRayl.", "The three waves' speeds in km/s are 11.32, 8.99 and 8.99 along a. Over all directions they range from 6.61 to 13.34.", "Debye temperature: 1184 K, from a mean speed of 8.65 km/s, which is over the single crystal's directions and weights the slowest waves most.", "Cahill's model gives 1.72 W/(m K) at 300 K for the conductivity that its lattice would have as a glass, which is roughly the least that it could have.", "Slack's formula gives 410 W/(m K) at 300 K, for 2 atoms in the primitive cell and a Grüneisen parameter of 1.12, which is only guessed from Poisson's ratio, 0.15. No scattering of phonons was calculated."]}, "run_times": {"this_calculation": ["The learned potential PET-OMat, finite-difference Hessian to precondition DFT's relaxation, 2 runs (2 atoms): 11 s each on 4 vCPUs (AMD EPYC).", "VASP, SCAN relaxation in a fixed cell for the elastic constants, 2 runs (2 atoms, 10×10×10 k-mesh, 2 steps): 33 to 37 s each on 4 vCPUs (AMD EPYC).", "Together these used 6.1 vCPU-minutes."]}}